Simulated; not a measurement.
{"title": "H₂O breaking the last Si–N back bond of (*N)Si(OH)₃, on β-Si₃N₄(0001) with 6.0 NH₂ and 6.0 NH per nm² (after 2 H₂O)", "sort": "cleavage of the last back bond", "process": "chemical etching, by neutral molecules or atoms in a vacuum, with no ions, light or solvent", "equation": "(*N)Si(OH)₃ + H₂O(g) → *NH + Si(OH)₄(g)", "notation": "A star marks an atom that is bound to the rest of the solid, a dot a dangling bond, and (g) one molecule or atom in the gas.", "surface": "β-Si₃N₄(0001) with 6.0 NH₂ and 6.0 NH per nm². On the reacting Si atom, OH took the place of NH₂. The surface had already been through (*N)₂(*NH)Si(OH) + H₂O(g) → (*N)₂Si(OH)₂···*NH₂. Then came (*N)₂Si(OH)₂ + H₂O(g) → (*N)Si(OH)₃ + *NH. Each earlier step gave the lowest such product that a search found, whatever its barrier.", "molecules": ["H₂O, water"], "series": [{"series": "A molecule breaks one of a surface atom's bonds (the proton's relay: none; the surface: β-Si₃N₄(0001) with 6.0 NH₂ and 6.0 NH per nm²; the site: 1; the bond: to *N (a back bond); the atom's end groups: (OH)₃; the atom's bonds to the solid: 1; the earlier steps: 2 × H₂O)", "what_changes": "the etchant", "here": "H₂O"}, {"series": "A molecule breaks one of a surface atom's bonds (the etchant: H₂O; the surface: β-Si₃N₄(0001) with 6.0 NH₂ and 6.0 NH per nm²; the site: 1; the bond: to *N (a back bond); the atom's end groups: (OH)₃; the atom's bonds to the solid: 1; the earlier steps: 2 × H₂O)", "what_changes": "the proton's relay", "here": "none"}, {"series": "A molecule breaks one of a surface atom's bonds (the etchant: H₂O; the proton's relay: none; the atom's end groups: (OH)₃; the atom's bonds to the solid: 1; the earlier steps: 2 × H₂O; the kind of bond: one to the solid)", "what_changes": "the surface and its site", "here": "β-Si₃N₄(0001) with 6.0 NH₂ and 6.0 NH per nm²; site 1; (*N)Si(OH)₃; bond to *N (a back bond)"}, {"series": "A molecule breaks one of a surface atom's bonds (the etchant: H₂O; the proton's relay: none; the surface: β-Si₃N₄(0001) with 6.0 NH₂ and 6.0 NH per nm²; the site: 1; the atom's end groups at first: (OH); the kind of bond: one to the solid; the earlier steps' gas: H₂O)", "what_changes": "the number of earlier steps on that atom, and where an atom has unlike bonds the one that breaks", "here": "2, (*N)Si(OH)₃, bond to *N (a back bond)"}], "method": {"slab": "The slab was cut from the bulk crystal, with five atomic planes. Its lowest layers are held at the bulk's places, and their cut bonds are capped with H. Its top was annealed with the learned potential PET-MAD-S 1.6, and r²SCAN+rVV10 then chose among several forms. For this record DFT relaxed all but the 60 held atoms of the slab's 164 (Si₄₅N₆₈H₄₈O₃), in a periodic cell of 13.16 by 13.16 Å at 120° (1.50 nm²) that is 25 Å high.", "dft": "Plane-wave PAW DFT, with a cutoff of 540 eV (around which the plane waves fade out), the Γ point alone, Gaussian smearing of 0.01 eV and a dipole correction. Each gas is one molecule in a box, at the same cutoff. Structures were converged on r²SCAN+rVV10's own forces, to 0.03 eV/Å unless a doubt says otherwise, by our optimiser, in which a learned potential only chooses the next point. Each energy is then a single point with a search for lower electronic states, magnetic ones included. The values in HSE06-D3(BJ), rev-vdW-DF2, RPBE and ωB97M-V are such single points on r²SCAN+rVV10's structures, and not those methods' own minima or saddles. RPBE has no dispersion term, so can put a state that dispersion binds, as it does a large adsorbed molecule, far too high.", "search": "Paths were searched with the potential PET-MAD (PET-MAD-S 1.6, learned from r²SCAN without spin), with D3(BJ) added. From 1 choice of reacting atoms it relaxed 164 poses with the bonds half made, tried to climb from 14 of them to saddles, and drove the bonds from 16 other starts, and found 24 paths, repeats included. 5 of the lowest paths were then tried in DFT. The record gives one that runs downhill from the gas if there is one, and otherwise the lowest, preferring those without side reactions. Each saddle has a negative curvature in DFT, and was followed down on both sides. A lower path, or another reaction altogether, may exist. Any barrier between the gas and the path's start wasn't searched for in DFT. Beside those counts, a second search from 27 new starts, with another learned potential, offered DFT two further paths. The lowest product was also sought by a second search, from new starts. DFT also relaxed an adsorbed form that an earlier search had met on this surface, for this step or another. That gave the adsorbed complex.", "clusters": "A value “on a cluster” is the slab's in ωB97M-V, plus the named method's less ωB97M-V's on H11NO4Si3, which is cut from each structure around the reacting atoms, with H on its 6 cut bonds. A gas is its own cluster. Those runs are the DFT code's, all-electron and scalar-relativistic, with the functionals in x2c-TZVPPall with added diffuse functions, and with no counterpoise correction. CCSD(T) is on restricted Hartree–Fock orbitals, with a frozen core and frozen natural orbitals, in x2c-TZVPPall, and MP2 adds the step to x2c-QZVPPall with diffuse functions, without extrapolating. Whatever the cluster leaves out, such as most of a molecule's binding by dispersion, stays the hybrid's. As a test of the cut, the change from r²SCAN+rVV10 to ωB97M-V in the barrier differs by 0.05 eV between cluster and slab, or 3% of that value.", "zero_point_terms": "They are harmonic, from the vibrations of 13 atoms at and around the reacting bonds, with all the others held.", "warnings": "The optimiser's points go through the program's interface for dynamics, which can warn of a trajectory's energy whenever the search jumps to an unrelated structure. A real change of electronic state at a given structure shows against its single point, and is then listed as a doubt."}, "known_errors": ["Where 17 saddles from the same search were set against experiments, mostly for small molecules on silicon and metals, r²SCAN+rVV10's energy from the gas was off by 0.38 eV on average (70% of their mean size), and too low in 16. Against seven measured activation energies of eliminations from silanes, halodisilanes and germanes in the gas, r²SCAN+rVV10 with zero-point terms was off by 0.18 eV on average (8%), and missed our mark on the changes between like reactions (0.28 eV off, or about 100% of their mean size). On those molecules ωB97M-V (7%) and CCSD(T) (5%) met our marks. The highest step of one atom's removal didn't predict the measured activation energies of eight whole etches of Si and SiO₂, and missed our mark. Three of those, all by halogens or their atoms, had a stage for which no path to a stable product was found, and the other five were off by 0.8 eV on average (about 80%).", "In a random 44 steps with a whole barrier, a harder search from another seed moved that by a mean 0.04 eV (3%), and lowered no highest saddle by over 0.05 eV, but in two it found only a barrier 0.3 or 0.5 eV (5 or 48%) higher. Of eight with a partial or stray path, it lowered one by 1.05 eV (75% of those barriers' mean). Of 11 with no barrier, it gave a saddle in one. ", "Energies are electronic ones, extrapolated to no smearing, with no zero-point, thermal or entropy terms and no spin–orbit coupling. They hold for this slab and coverage, and the slab's size wasn't varied for this case.", "A surface that earlier steps prepared may not be in its lowest form. "], "doubts": ["The crystal's own narrow channels run straight through the slab, to its held back."], "reacting_bonds": {"mechanism_searched": "The reacting Si atom gains OH, and the N atom from which it parts gains H.", "site_and_mechanism": "directly", "bonds_to_form": ["Si85–O165", "N94–H166"], "bonds_to_break": ["O165–H166", "Si85–N94"]}, "outcome": "Two saddles were found on the path.", "values": [{"quantity": "barrier", "definition": "The energy of saddle 1 less that of the adsorbed complex. It's the path's largest rise from a minimum to a later saddle. The path itself starts 0.06 eV above the latter, and no barrier between those two was calculated.", "eV": {"r²SCAN+rVV10": 1.76, "CCSD(T) on a cluster": 1.88, "HSE06-D3(BJ)": 1.88, "rev-vdW-DF2": 1.75, "RPBE": 1.93, "ωB97M-V": 1.83}, "agreement": "The slab's 4 methods with dispersion span 0.13 eV, or 7% of r²SCAN+rVV10's value.", "zero_point_term_to_add_eV": {"r²SCAN+rVV10": -0.09}}, {"quantity": "saddle's energy from the gas", "definition": "The energy of saddle 1 less that of the reactants apart. It's negative where the saddle lies below the gas's level.", "eV": {"r²SCAN+rVV10": 1.11, "CCSD(T) on a cluster": 1.32, "HSE06-D3(BJ)": 1.29, "rev-vdW-DF2": 1.16, "RPBE": 1.66, "ωB97M-V": 1.26}, "agreement": "The slab's 4 methods with dispersion agree on the sign, and span 0.18 eV, or 16% of r²SCAN+rVV10's value. RPBE, without dispersion, has the same sign as r²SCAN+rVV10.", "zero_point_term_to_add_eV": {"r²SCAN+rVV10": 0.02}}, {"quantity": "reverse barrier", "definition": "The energy of saddle 1 less that of the path's end. It's the largest such rise on the way back from the path's end.", "eV": {"r²SCAN+rVV10": 2.43, "CCSD(T) on a cluster": 2.56, "HSE06-D3(BJ)": 2.52, "rev-vdW-DF2": 2.36, "RPBE": 2.72, "ωB97M-V": 2.5}, "agreement": "The slab's 4 methods with dispersion span 0.16 eV, or 7% of r²SCAN+rVV10's value.", "zero_point_term_to_add_eV": {"r²SCAN+rVV10": -0.09}}, {"quantity": "adsorption energy", "definition": "The energy of the adsorbed complex less that of the reactants apart. It's negative where the gas binds, before it reacts. Only places near the reacting sites were searched.", "eV": {"r²SCAN+rVV10": -0.65, "CCSD(T) on a cluster": -0.56, "HSE06-D3(BJ)": -0.59, "rev-vdW-DF2": -0.59, "RPBE": -0.27, "ωB97M-V": -0.57}, "agreement": "The slab's 4 methods with dispersion agree on the sign, and span 0.08 eV, or 12% of r²SCAN+rVV10's value. RPBE, without dispersion, has the same sign as r²SCAN+rVV10.", "zero_point_term_to_add_eV": {"r²SCAN+rVV10": 0.11}}, {"quantity": "reaction energy", "definition": "The energy of the products apart less that of the reactants apart. It's negative where the step releases energy. The surface after was relaxed from this path's end, and may not be in its lowest form.", "eV": {"r²SCAN+rVV10": -0.08, "CCSD(T) on a cluster": -0.07, "HSE06-D3(BJ)": 0.02, "rev-vdW-DF2": -0.08, "RPBE": -0.88, "ωB97M-V": -0.06}, "agreement": "The slab's 4 methods with dispersion lie on both sides of zero, and span 0.10 eV. RPBE, without dispersion, has the same sign as r²SCAN+rVV10.", "zero_point_term_to_add_eV": {"r²SCAN+rVV10": 0.04}}, {"quantity": "reaction energy before anything leaves", "definition": "The energy of the path's end less that of the reactants apart.", "eV": {"r²SCAN+rVV10": -1.32, "CCSD(T) on a cluster": -1.23, "HSE06-D3(BJ)": -1.22, "rev-vdW-DF2": -1.2, "RPBE": -1.06, "ωB97M-V": -1.25}, "agreement": "The slab's 4 methods with dispersion agree on the sign, and span 0.12 eV, or 9% of r²SCAN+rVV10's value. RPBE, without dispersion, has the same sign as r²SCAN+rVV10.", "zero_point_term_to_add_eV": {"r²SCAN+rVV10": 0.11}}, {"quantity": "desorption energy of what leaves", "definition": "The energy of the products apart less that of the path's end. It includes the surface's relaxation afterwards, and no barrier to it was searched for.", "eV": {"r²SCAN+rVV10": 1.24, "CCSD(T) on a cluster": 1.17, "HSE06-D3(BJ)": 1.24, "rev-vdW-DF2": 1.12, "RPBE": 0.17, "ωB97M-V": 1.19}, "agreement": "The slab's 4 methods with dispersion agree on the sign, and span 0.12 eV, or 10% of r²SCAN+rVV10's value. RPBE, without dispersion, has the same sign as r²SCAN+rVV10.", "zero_point_term_to_add_eV": {"r²SCAN+rVV10": -0.07}}], "rate_constants": {"about": "log₁₀ of rates in s⁻¹ over one saddle at one site, by harmonic transition-state theory. Each takes its method's energies, and r²SCAN+rVV10's quantum vibrations of the atoms that the zero-point terms cover, with those under 50 cm⁻¹ raised to that. The spread is that of the methods with dispersion. It isn't the whole error, since tunnelling, other paths, anharmonic motion and the other atoms' entropy are left out. None is given where a barrier is too low for the theory, or from a molecule that the method binds by under 3kT. They haven't been checked against measurements, and aren't rates of growth or etching.", "tables": [{"of": "From the gas over saddle 1. It's for a free site and an ideal gas at 1 Torr, and holds while adsorbed molecules mostly desorb again. None is given where they would mostly fill the site.", "rates": [{"celsius": 25, "log10_per_second": {"r²SCAN+rVV10": -16.9, "CCSD(T) on a cluster": -20.5, "HSE06-D3(BJ)": -20.0, "rev-vdW-DF2": -17.7, "RPBE": -26.2, "ωB97M-V": -19.3}, "spread_in_decades": 3.6}, {"celsius": 250, "log10_per_second": {"r²SCAN+rVV10": -8.9, "CCSD(T) on a cluster": -10.9, "HSE06-D3(BJ)": -10.7, "rev-vdW-DF2": -9.4, "RPBE": -14.2, "ωB97M-V": -10.3}, "spread_in_decades": 2.0}, {"celsius": 600, "log10_per_second": {"r²SCAN+rVV10": -4.5, "CCSD(T) on a cluster": -5.7, "HSE06-D3(BJ)": -5.5, "rev-vdW-DF2": -4.7, "RPBE": -7.6, "ωB97M-V": -5.3}, "spread_in_decades": 1.2}]}, {"of": "From the adsorbed complex over saddle 1. The molecule can desorb instead, so this doesn't rank gases by how readily they react.", "rates": [{"celsius": 25, "log10_per_second": {"r²SCAN+rVV10": -16.0, "CCSD(T) on a cluster": -18.1, "HSE06-D3(BJ)": -18.1, "rev-vdW-DF2": -15.9, "RPBE": -18.9, "ωB97M-V": -17.1}, "spread_in_decades": 2.2}, {"celsius": 250, "log10_per_second": {"r²SCAN+rVV10": -3.8, "CCSD(T) on a cluster": -5.0, "HSE06-D3(BJ)": -5.0, "rev-vdW-DF2": -3.7, "RPBE": -5.4, "ωB97M-V": -4.4}, "spread_in_decades": 1.3}, {"celsius": 600, "log10_per_second": {"r²SCAN+rVV10": 2.8, "CCSD(T) on a cluster": 2.0, "HSE06-D3(BJ)": 2.0, "rev-vdW-DF2": 2.8, "RPBE": null, "ωB97M-V": 2.4}, "spread_in_decades": 0.8}]}, {"of": "Backwards from the path's end over saddle 1. The molecule can desorb instead, so this doesn't rank gases by how readily they react.", "rates": [{"celsius": 25, "log10_per_second": {"r²SCAN+rVV10": -28.0, "CCSD(T) on a cluster": -30.2, "HSE06-D3(BJ)": -29.5, "rev-vdW-DF2": -26.9, "RPBE": -32.8, "ωB97M-V": -29.3}, "spread_in_decades": 3.3}, {"celsius": 250, "log10_per_second": {"r²SCAN+rVV10": -10.9, "CCSD(T) on a cluster": -12.2, "HSE06-D3(BJ)": -11.8, "rev-vdW-DF2": -10.3, "RPBE": null, "ωB97M-V": -11.7}, "spread_in_decades": 1.9}, {"celsius": 600, "log10_per_second": {"r²SCAN+rVV10": -1.8, "CCSD(T) on a cluster": -2.6, "HSE06-D3(BJ)": -2.3, "rev-vdW-DF2": -1.4, "RPBE": null, "ωB97M-V": -2.3}, "spread_in_decades": 1.2}]}]}, "notes": ["A separate search over sites and conformers found no product of this equation alone that lies more than 0.05 eV below this path's."], "states": {"about": "All of these are r²SCAN+rVV10's, unless a key names another method. An atom's number is its place in the cell, and a bonded neighbour is any atom within about 1.3 times the sum of the covalent radii, which at a saddle can be a mere contact. Energies count from the surface before the step, with any arriving gas far away. An imaginary wavenumber is from DFT's curvature along a direction that the optimiser's model gave, so its size is a lower limit. Stiff vibrations are the harmonic ones above 1300 cm⁻¹, of the atoms around the reacting bonds alone. A slab's gap and edges are those of the whole thin slab at its k-points, surface states and underside included, so they aren't the material's own. Where a molecule has no bound empty level, its LUMO is a state of its box. The dipole is the whole cell's, and is positive where its positive end is on top.", "in_order": [{"state": "the surface before the step", "is": "a minimum", "lengths_Å": {"Si85–N94": 1.73}, "stiff_vibrations_per_cm": [3186, 3509, 3859], "bonded_neighbours_Å": {"Si85": "O159 1.63, O162 1.63, O157 1.66, N94 1.73", "N94": "Si85 1.73, Si91 1.75, Si88 1.77"}, "bader_charges_e": {"Si85": 3.29, "N94": -2.39}, "gap_eV": {"r²SCAN+rVV10": 3.99, "HSE06-D3(BJ)": 4.5}, "band_edges_from_the_vacuum_eV": {"r²SCAN+rVV10": {"highest_filled": -4.64, "lowest_empty": -0.65}, "HSE06-D3(BJ)": {"highest_filled": -5.23, "lowest_empty": -0.73}}, "dipole_e_Å": 0.45}, {"state": "the arriving gas", "is": "a molecule of H₂O", "lengths_Å": {"O165–H166": 0.96}, "stiff_vibrations_per_cm": [1642, 3811, 3913], "bonded_neighbours_Å": {"O165": "H166 0.96, H167 0.96", "H166": "O165 0.96"}, "bader_charges_e": {"O165": -1.13, "H166": 0.57}, "homo_lumo_gap_eV": {"r²SCAN+rVV10": 7.22, "HSE06-D3(BJ)": 7.97}}, {"state": "the adsorbed complex", "is": "a minimum off the path, the lowest that was found with the gas whole, which may lie at another site", "energy_eV": -0.65, "lengths_Å": {"O165–H166": 0.96, "H167–O157": 1.8, "O165–H151": 2.13}, "stiff_vibrations_per_cm": [1660, 3138, 3230, 3389, 3596, 3863], "bonded_neighbours_Å": {"H151": "N148 1.02", "O157": "H158 0.99, Si85 1.65", "O165": "H166 0.96, H167 0.98", "H166": "O165 0.96", "H167": "O165 0.98"}, "bader_charges_e": {"H151": 0.4, "O157": -1.47, "O165": -1.21, "H166": 0.57, "H167": 0.62, "sum over the atoms from the gas": -0.02}, "gap_eV": {"r²SCAN+rVV10": 4.03, "HSE06-D3(BJ)": 4.55}, "dipole_e_Å": 0.26}, {"state": "the path's start", "is": "a minimum", "energy_eV": -0.59, "lengths_Å": {"Si85–O165": 3.66, "N94–H166": 3.13, "O165–H166": 0.98, "Si85–N94": 1.73}}, {"state": "saddle 1", "is": "a saddle", "energy_eV": 1.11, "lengths_Å": {"Si85–O165": 2.01, "N94–H166": 1.29, "O165–H166": 1.25, "Si85–N94": 1.87}, "angles_deg": {"H166–O165–Si85": 69, "N94–Si85–O165": 76, "O165–H166–N94": 138, "Si85–N94–H166": 74}, "imaginary_wavenumber_per_cm": 1091, "stiff_vibrations_per_cm": [1501, 1715, 3713, 3814, 3833, 3834], "bonded_neighbours_Å": {"Si85": "O159 1.65, O162 1.68, O157 1.68, O165 2.01, N94 1.87", "N94": "H166 1.29, Si88 1.81, Si91 1.82, Si85 1.87", "O165": "H167 0.96, H166 1.25, Si85 2.01", "H166": "O165 1.25, N94 1.29"}, "bader_charges_e": {"Si85": 3.29, "N94": -2.23, "O165": -1.29, "H166": 0.54}, "gap_eV": {"r²SCAN+rVV10": 3.96, "HSE06-D3(BJ)": 4.49}, "dipole_e_Å": 0.38}, {"state": "intermediate 1", "is": "a minimum", "energy_eV": 0.55, "lengths_Å": {"Si85–O165": 1.76, "N94–H166": 1.03, "O165–H166": 2.03, "Si85–N94": 1.96}}, {"state": "saddle 2", "is": "a saddle", "energy_eV": 0.77, "lengths_Å": {"Si85–O165": 1.7, "N94–H166": 1.03, "O165–H166": 2.09, "Si85–N94": 2.47}, "angles_deg": {"H166–O165–Si85": 80, "N94–Si85–O165": 78, "O165–H166–N94": 116, "Si85–N94–H166": 78}, "imaginary_wavenumber_per_cm": 140, "stiff_vibrations_per_cm": [3364, 3573, 3823, 3836, 3840], "bonded_neighbours_Å": {"Si85": "O162 1.66, O159 1.66, O157 1.67, O165 1.70", "N94": "H166 1.03, Si88 1.79, Si91 1.81", "O165": "H167 0.96, Si85 1.70", "H166": "N94 1.03"}, "bader_charges_e": {"Si85": 3.26, "N94": -1.93, "O165": -1.41, "H166": 0.38}, "gap_eV": {"r²SCAN+rVV10": 3.78, "HSE06-D3(BJ)": 4.32}, "dipole_e_Å": 0.51}, {"state": "the path's end", "is": "a minimum", "energy_eV": -1.32, "lengths_Å": {"Si85–O165": 1.62, "N94–H166": 1.01, "O165–H166": 2.96, "Si85–N94": 3.95}, "stiff_vibrations_per_cm": [3146, 3423, 3515, 3544, 3882], "bonded_neighbours_Å": {"Si85": "O165 1.62, O162 1.63, O157 1.63, O159 1.63", "N94": "H166 1.01, Si91 1.71, Si88 1.71", "O165": "H167 0.98, Si85 1.62", "H166": "N94 1.01"}, "bader_charges_e": {"Si85": 3.33, "N94": -2.02, "O165": -1.5, "H166": 0.41}, "gap_eV": {"r²SCAN+rVV10": 3.93, "HSE06-D3(BJ)": 4.47}, "dipole_e_Å": 0.36}, {"state": "the surface after the step", "is": "a minimum", "lengths_Å": {"N94–H166": 1.01}, "stiff_vibrations_per_cm": [3606], "bonded_neighbours_Å": {"N94": "H166 1.01, Si91 1.71, Si88 1.72", "H166": "N94 1.01"}, "bader_charges_e": {"N94": -1.98, "H166": 0.37}, "gap_eV": {"r²SCAN+rVV10": 3.77, "HSE06-D3(BJ)": 4.27}, "band_edges_from_the_vacuum_eV": {"r²SCAN+rVV10": {"highest_filled": -4.33, "lowest_empty": -0.55}, "HSE06-D3(BJ)": {"highest_filled": -4.92, "lowest_empty": -0.65}}, "dipole_e_Å": 0.71}, {"state": "the leaving gas", "is": "a molecule of SiH₄O₄", "lengths_Å": {"Si85–O165": 1.63}, "stiff_vibrations_per_cm": [3884, 3885, 3886, 3886], "bonded_neighbours_Å": {"Si85": "O162 1.63, O159 1.63, O165 1.63, O157 1.63", "O165": "H167 0.96, Si85 1.63"}, "bader_charges_e": {"Si85": 3.33, "O165": -1.43}, "homo_lumo_gap_eV": {"r²SCAN+rVV10": 7.24, "HSE06-D3(BJ)": 7.96}}]}, "structures": {"about": "Positions in Å of the reacting groups and the atoms that hold them, with the vacuum along +z. The minima and saddles are r²SCAN+rVV10's. The slab is periodic in its plane, so two bonded atoms may be printed a cell apart.", "the path's start": "Si85 1.95 2.84 14.93; Si88 3.96 4.05 13.10; Si91 1.17 5.18 13.10; N94 2.27 3.90 13.59; O157 3.08 3.22 16.10; H158 3.21 2.50 16.72; O159 0.47 3.00 15.58; H161 0.09 3.89 15.31; O162 2.31 1.27 14.70; H164 1.93 0.60 14.10; O165 2.64 6.20 16.20; H166 3.39 6.03 15.60; H167 2.57 5.35 16.66", "saddle 1": "Si85 2.12 2.81 15.21; Si88 4.03 4.05 13.12; Si91 1.14 5.17 13.11; N94 2.35 4.01 13.80; O157 3.52 2.67 16.13; H158 3.87 1.78 16.03; O159 0.59 2.54 15.77; H161 0.18 3.34 16.11; O162 2.38 1.32 14.50; H164 1.75 0.67 14.17; O165 2.11 4.62 16.08; H166 2.44 4.71 14.88; H167 2.86 4.67 16.67", "saddle 2": "Si85 2.05 2.42 15.59; Si88 4.02 4.03 13.10; Si91 1.12 5.19 13.09; N94 2.34 4.02 13.73; O157 3.52 2.27 16.37; H158 4.01 1.50 16.05; O159 0.60 1.74 16.03; H161 0.14 2.27 16.68; O162 2.38 1.31 14.40; H164 1.84 0.53 14.19; O165 1.73 3.90 16.36; H166 2.51 4.61 14.55; H167 2.50 4.20 16.85", "the path's end": "Si85 2.84 1.03 15.96; Si88 3.95 3.99 13.08; Si91 1.14 5.18 13.06; N94 2.27 3.94 13.35; O157 4.14 0.13 15.55; H158 4.07 -0.79 15.22; O159 2.05 0.42 17.26; H161 2.49 0.53 18.11; O162 1.77 1.07 14.74; H164 1.79 0.30 14.11; O165 3.36 2.51 16.35; H166 1.94 3.10 13.83; H167 3.86 3.10 15.75"}, "run_times": ["relaxations with the learned potential PET-MAD and D3(BJ), 2 runs (158 to 164 atoms): 83 to 683 s each on 8 vCPUs (Intel Xeon).", "r²SCAN+rVV10 relaxation, with the learned potential PET-MAD choosing the steps, 22 runs (158 to 167 atoms): 34 to 143 s each on 16 vCPUs (AMD EPYC, AMD EPYC 9755, Intel Xeon).", "r²SCAN+rVV10 single point, with a search for lower electronic states, 27 runs (158 to 167 atoms): 57 to 272 s each on 16 vCPUs (AMD EPYC, AMD EPYC 9755, AMD EPYC 9R45, Intel Xeon, Intel Xeon 6975P-C).", "search for the lowest product with the learned potential PET-MAD and D3(BJ), 4 runs (161 to 167 atoms): 407 to 1,119 s each on 16 vCPUs (AMD EPYC, Intel Xeon).", "r²SCAN+rVV10 relaxation of a molecule in the DFT code, with the learned potential PET-MAD choosing the steps, 3 runs (3 to 9 atoms): 9 to 33 s each on 8 vCPUs (AMD EPYC).", "r²SCAN+rVV10 single point of a molecule in the DFT code, with a search for lower electronic states, 3 runs (3 to 9 atoms): 13 to 48 s each on 8 vCPUs (AMD EPYC).", "search for the step's paths with the learned potential PET-MAD and D3(BJ) (167 atoms): 7,451 s on 16 vCPUs (AMD EPYC).", "starts for a second search with the learned potential PET-MAD and D3(BJ) (167 atoms): 454 s on 8 vCPUs (Intel Xeon).", "searches for saddles and their ends with a learned potential, and not DFT (167 atoms): 108 s on one shared H100.", "single points on a second search's paths with the learned potential PET-MAD and D3(BJ) (167 atoms): 376 s on 4 vCPUs (Intel Xeon).", "r²SCAN+rVV10 search for saddles and their ends in the DFT code, with the learned potential PET-MAD choosing the steps (167 atoms): 2,515 s on 16 vCPUs (Intel Xeon).", "first guesses at the step's saddles with the learned potential PET-MAD and D3(BJ) (167 atoms): 552 s on 16 vCPUs (AMD EPYC).", "relaxations with a learned potential, and not DFT (158 atoms): 42 s on one shared H100.", "checks of the proposed structures with the learned potential PET-MAD and D3(BJ) (167 atoms): 92 s on 8 vCPUs (Intel Xeon).", "rev-vdW-DF2 single point of a molecule in the DFT code, with a search for lower electronic states, 2 runs (3 to 9 atoms): 9 to 23 s each on 8 vCPUs (AMD EPYC).", "RPBE single point of a molecule in the DFT code, with a search for lower electronic states, 2 runs (3 to 9 atoms): 6 to 16 s each on 8 vCPUs (AMD EPYC).", "HSE06-D3(BJ) single point of a molecule in the DFT code, with a search for lower electronic states, 2 runs (3 to 9 atoms): 11 to 30 s each on 8 vCPUs (AMD EPYC).", "ωB97M-V single point of a molecule in the DFT code, with a search for lower electronic states, 2 runs (3 to 9 atoms): 30 to 61 s each on 8 vCPUs (AMD EPYC).", "rev-vdW-DF2 single point, with a search for lower electronic states (164 atoms): 46 s on 16 vCPUs (AMD EPYC).", "RPBE single point, with a search for lower electronic states (164 atoms): 22 s on 16 vCPUs (AMD EPYC).", "HSE06-D3(BJ) single point, with a search for lower electronic states (164 atoms): 24 s on one H100.", "ωB97M-V single point, with a search for lower electronic states (164 atoms): 27 s on one H100.", "rev-vdW-DF2 single points on 5 structures in the DFT code, with a search for lower electronic states (167 atoms): 376 s on 16 vCPUs (AMD EPYC 9755).", "RPBE single points on 5 structures in the DFT code, with a search for lower electronic states (167 atoms): 330 s on 16 vCPUs (AMD EPYC 9755).", "HSE06-D3(BJ) single points on 5 structures in the DFT code, with a search for lower electronic states (167 atoms): 88 s on one H100.", "ωB97M-V single points on 5 structures in the DFT code, with a search for lower electronic states (167 atoms): 156 s on one H100.", "r²SCAN+rVV10 force constants by finite differences in the DFT code, 6 runs (158 to 167 atoms): 311 to 1,867 s each on 16 vCPUs (AMD EPYC 9755, Intel Xeon, Intel Xeon 6975P-C).", "r²SCAN+rVV10 force constants by finite differences in the DFT code, 2 runs (3 to 9 atoms): 32 to 209 s each on 8 vCPUs (AMD EPYC).", "single points of a molecule or a capped cluster in HSE06-D3(BJ), ωB97M-V, r²SCAN+rVV10, in a triple-zeta basis, in the DFT code, 8 runs (3 to 19 atoms): 2 to 27 s each on 8 vCPUs (AMD EPYC, AMD EPYC 9755).", "CCSD(T) of a molecule or a capped cluster in a triple-zeta basis, with MP2 in a quadruple-zeta one, in the DFT code, 5 runs (16 to 19 atoms): 50 to 163 s each on 16 vCPUs (AMD EPYC, Intel Xeon, Intel Xeon 6975P-C).", "CCSD(T) of a molecule or a capped cluster in a triple-zeta basis, with MP2 in a quadruple-zeta one, in the DFT code, 3 runs (3 to 10 atoms): 3 to 43 s each on 8 vCPUs (AMD EPYC)."]}